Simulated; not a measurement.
{"formula": "SrZnPuO5", "space_group": "C2/c", "property": "relaxed structure and formation energy", "method": {"name": "r²SCAN", "program": "dft", "known_error": "On compounds of Pa to Cm in our tests, with or without rVV10, it missed over 50 measured formation enthalpies by 0.07 to 0.08 eV per atom and 147 volumes by 2.2% on average."}, "notes": ["A learned potential took the relaxation's first steps, and DFT finished it. No distortion of lower symmetry was looked for, except any that an order of spins or orbitals brings, so the crystal may be unstable against one.", "The values with spin–orbit coupling rest on a further run, with no atom moved and the spins started along c. All the others leave it out. With Pa to Cm we haven't tested the coupling's effect on the formation energy against measurement, and it can differ much between functionals and between programs.", "The hull is built from a list of measured and predicted phases of these elements, in the same method. Most of those were relaxed by a learned potential and then loosely by DFT, which in a few left the potential's cell as it was.", "In our tests the cohesive energies of Th to Cm missed by up to 1 eV per atom.", "The density takes Pu's mass number as 244.", "A label such as O1 counts that element's sites, in the structure's order.", "Our list of phases has no other structure of this formula, so none was compared.", "A partly filled 5f shell has several states in r²SCAN, and a calculation can end in one that is up to 0.1 eV per atom above the lowest, with another gap and another ranking of the magnetic orders.", "The moments on plutonium are the spins alone, without the orbital moment, which opposes the spin and is usually as large or larger. The real moments on plutonium, and their order, may be quite different, or they may vanish.", "Plutonium has no stable isotope, so this crystal is radioactive.", "Its gap is called direct or indirect in the zone of the magnetic cell, which is twice as large as the crystal's primitive cell and folds its bands. r²SCAN puts the filled 5f levels of plutonium too high and the empty ones too low, so the real gap may be much wider than r²SCAN's, as it was by 1.5 to 2 eV in our tests of three dioxides.", "With spin–orbit coupling a gap in r²SCAN is usually too narrow, so it needn't be nearer the real one than the gap without.", "r²SCAN can choose the wrong magnetic order, or give one to a crystal that really has none."], "caution": "Some of these results are doubtful; see the notes after them.", "structure": {"cell": {"a": 7.112, "b": 9.565, "c": 7.973, "beta": 116.01}, "sites": [["Sr", "4e", 0, 0.3257, 0.25], ["Zn", "4e", 0, 0.6943, 0.25], ["Pu", "4a", 0, 0, 0], ["O", "4e", 0, 0.0694, 0.25], ["O", "8f", 0.0985, 0.2041, 0.5956], ["O", "8f", 0.2014, 0.4505, 0.9037]], "relaxed_in": "r²SCAN", "before_relaxation": {"source": "a calculated one from the Alexandria database", "space_group": "C2/c", "cell": {"a": 7.252, "b": 9.665, "c": 8.027, "beta": 116.57}, "sites": [["Sr", "4e", 0, 0.3248, 0.25], ["Zn", "4e", 0, 0.6939, 0.25], ["Pu", "4a", 0, 0, 0], ["O", "4e", 0, 0.0666, 0.25], ["O", "8f", 0.0957, 0.204, 0.5928], ["O", "8f", 0.2024, 0.4515, 0.9013]]}}, "values": {"formation_energy_eV_per_atom": -2.595, "energy_above_hull_meV_per_atom": 79, "cohesive_energy_eV_per_atom": 5.18, "band_gap_eV": 0.88, "gap_is_direct": false, "least_direct_gap_eV": 0.91, "density_g_per_cm3": 6.5, "volume_Å3_per_atom": 15.23, "magnetic_order": "antiferromagnetic", "kind_of_order_is_decided_in_this_method": true, "net_moment_μB_per_formula_unit": 0.0, "formation_energy_with_spin_orbit_eV_per_atom": -2.659, "band_gap_with_spin_orbit_eV": 0.75, "dimensions_of_bonding": 3, "is_polar": false, "nearest_neighbours_Å": {"Zn–O": 1.93, "Pu–O": 1.97, "Sr–O": 2.45}, "neighbours": {"Sr": "7 O at 2.45 to 2.78 Å", "Zn": "4 O (2 at 1.93 and 2 at 1.98 Å) [ZnO₄ tetrahedron, angles 91 to 119°]", "Pu": "6 O (2 at 1.97 and 4 at 2.10 Å) [PuO₆ octahedron, angles 85 to 95°]", "O1": "2 Pu at 2.10 Å (143° apart) and 1 Sr at 2.45 Å", "O2": "1 Zn at 1.93 Å, 1 Pu at 2.10 Å and 2 Sr at 2.58 and 2.78 Å", "O3": "1 Pu at 1.97 Å, 1 Zn at 1.98 Å and 1 Sr at 2.57 Å"}, "shortest_distances_of_other_pairs_Å": {"Sr–Zn": 3.53, "Zn–Pu": 3.54, "Sr–Pu": 3.63, "Pu–Pu": 3.99}, "lowest_mixture_of_other_formulas": [{"formula": "SrPuO4", "space_group": "Pbcm", "share_of_atoms": 0.75, "formation_energy_eV_per_atom": -3.02, "structure_is_by_analogy": true}, {"formula": "ZnO", "space_group": "P6_3mc", "share_of_atoms": 0.25, "formation_energy_eV_per_atom": -1.636, "structure_is_from": "the Materials Project"}], "energy_above_that_mixture_meV_per_atom": 79}, "notes_on_the_results": {"notes": ["Through its 7 O, Sr shares edges with 2 Sr, 1 Zn and 4 Pu, and corners with 4 Zn. Through its 4 O, Zn shares an edge with 1 Sr, and corners with 4 Sr and 4 Pu. Through its 6 O, Pu shares edges with 4 Sr, and corners with 4 Zn and 2 Pu (Pu–O–Pu 143°).", "The formation energy is relative to fcc Sr (ferromagnetic in r²SCAN, unlike the real metal; the moments lower that metal by about 8 meV per Sr atom), hcp Zn, distorted δ-Pu (not its usual form, antiferromagnetic in r²SCAN, unlike the real metal) and O₂ molecules.", "Its band edges weren't searched for again with spin–orbit coupling, so its gap with that may be too wide."]}, "run_times": {"relaxation_and_ground_state": ["The learned potential PET-OMat, first guess at the structure, which DFT may not use (16 atoms): 9 s on 4 vCPUs (AMD EPYC).", "r²SCAN single point, 4 runs (16 atoms): from 18 s (48 k-points, light settings) to 1.9 min (64 k-points, spin-polarised, light settings) on 4 vCPUs (Intel Xeon), summing to 3.5 min.", "r²SCAN single point, 21 runs (spin-polarised): from 19 s (16 atoms, 48 k-points, light settings) to 11 min (64 atoms, 16 k-points, light settings) on 16 vCPUs (Intel Xeon), summing to 38 min.", "r²SCAN relaxation (16 atoms, 84 k-points, spin-polarised, 7 steps): 2.0 min on 16 vCPUs (Intel Xeon).", "r²SCAN single point with band energies, 3 runs (32 atoms, spin-polarised): from 3.1 min (30 k-points, bands at 12 k-points) to 10 min (96 k-points, bands at 186 k-points) on 16 vCPUs (Intel Xeon), summing to 19 min.", "r²SCAN+SOC single point with band energies (32 atoms, 30 k-points, bands at 12 k-points): 9.6 min on 16 vCPUs (Intel Xeon).", "Together these used 18 vCPU-hours."]}}